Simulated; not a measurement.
{"formula": "C17H14O3", "space_group": "P-1", "property": "orbital make-up of the electronic states", "method": {"name": "r²SCAN+rVV10, with Löwdin's projections of the states", "program": "our DFT code", "known_error": "In our tests on 61 crystals, our DFT code and VASP agreed within 0.05 eV on a centre and 1 point on a share nine times in ten, but another choice of orbitals often changes a share by 10 to 60% of itself, and typically moves a centre by 0.1 eV, or by 0.3 for an early metal's d and 0.7 for a metal's p."}, "notes": ["Our DFT code projects the states on free atoms' orbitals, made orthogonal by Löwdin's method, and our own script averages over energy, so counts and shares are approximate.", "A shell's centre is the mean energy of the middle 80% of its filled states, over all its element's atoms, and its marks are the means around their 10% and 90% points. Its count includes its share of the bonds, so a formally empty shell has one too.", "What a shell has below the lowest energy that is counted, as in the 2s bands of N, O and F, is left out, so its count can be short.", "Energies are from the valence-band top, and states are counted down to −12 eV. A shell may have gaps between its marks, so its centre is a mean and needn't be a level. Weight in a distant band can pull a mark far out, and the centre too.", "The shares of the highest filled and the lowest empty state are means over any states that are degenerate with them. Those within 0.3 eV can differ, since a flatter band nearby can outweigh that state.", "The rest of the states lies in shells that aren't named, such as most elements' outer s, or in no orbital, as between the atoms.", "The remaining notes are on the crystal's structure and ground state.", "In a crystal of molecules, the gap in r²SCAN+rVV10 was typically 35 to 45% narrower than by G₀W₀ in our tests."], "values": {"filled_shells": {"C 2p": {"electrons_per_atom": 2.7, "centre_eV": -5.13, "lower_mark_eV": -9.5, "upper_mark_eV": -1.3}, "H 1s": {"electrons_per_atom": 0.7, "centre_eV": -5.84, "lower_mark_eV": -9.8, "upper_mark_eV": -3.0}, "O 2p": {"electrons_per_atom": 4.3, "centre_eV": -4.26, "lower_mark_eV": -8.1, "upper_mark_eV": -0.6}}, "shares_within_0.3_eV_of_the_valence_band_top_percent": {"C 2p": 61, "O 2p": 34, "H 1s": 4, "the rest": 1}, "shares_within_0.3_eV_of_the_conduction_band_bottom_percent": {"C 2p": 79, "O 2p": 16, "H 1s": 1, "the rest": 4}, "shares_of_the_highest_filled_state_percent": {"C 2p": 64, "O 2p": 31, "H 1s": 3, "the rest": 1}, "shares_of_the_lowest_empty_state_percent": {"C 2p": 78, "O 2p": 17, "H 1s": 1, "the rest": 4}}, "structure": {"cell": {"a": 7.125, "b": 8.054, "c": 11.453, "alpha": 95.76, "beta": 104.02, "gamma": 103.15}, "sites": [["C", "2i", -0.0069, 0.4595, 0.2042], ["C", "2i", 0.0196, 0.275, 0.5034], ["C", "2i", 0.0232, 0.1012, 0.7029], ["C", "2i", 0.0214, 0.2624, 0.0399], ["C", "2i", 0.1021, 0.4169, 0.1241], ["C", "2i", 0.1571, 0.8499, 0.959], ["C", "2i", 0.15, 0.9312, 0.3918], ["C", "2i", 0.1521, 0.8403, 0.4902], ["C", "2i", 0.1891, 0.6513, 0.7981], ["C", "2i", 0.1982, 0.2992, 0.5944], ["C", "2i", 0.199, 0.2169, 0.6965], ["C", "2i", 0.2632, 0.8074, 0.8781], ["C", "2i", 0.293, 0.5284, 0.1231], ["C", "2i", 0.3196, 0.1535, 0.3059], ["C", "2i", 0.3766, 0.2693, 0.8027], ["C", "2i", 0.4421, 0.6224, 0.2197], ["C", "2i", 0.4501, 0.624, 0.3515], ["H", "2i", 0.0192, 0.343, 0.4265], ["H", "2i", 0.0305, 0.0392, 0.7828], ["H", "2i", 0.0477, 0.5826, 0.265], ["H", "2i", 0.1039, 0.2314, 0.9762], ["H", "2i", 0.2153, 0.972, 0.0208], ["H", "2i", 0.1957, 0.2144, 0.2977], ["H", "2i", 0.2735, 0.6147, 0.7373], ["H", "2i", 0.2902, 0.8667, 0.5626], ["H", "2i", 0.3034, 0.0779, 0.2174], ["H", "2i", 0.3218, 0.5338, 0.0342], ["H", "2i", 0.3316, 0.5239, 0.3666], ["H", "2i", 0.4039, 0.8953, 0.8796], ["H", "2i", 0.4612, 0.253, 0.3338], ["H", "2i", 0.4447, 0.7502, 0.3946], ["O", "2i", 0.325, 0.0482, 0.3983], ["O", "2i", 0.3651, 0.408, 0.5814], ["O", "2i", 0.3704, 0.2308, 0.9032]], "relaxed_in": "r²SCAN+rVV10", "starting_structure": "a measured one from the Crystallography Open Database"}, "ground_state": {"method": "r²SCAN+rVV10", "program": "our DFT code", "energy_above_hull_meV_per_atom": 227, "magnetic_order": "none"}, "notes_on_the_results": {"notes": ["The remaining notes are on the crystal's structure and ground state.", "Its volume ends 7% smaller than in the measured structure from which it began. The calculation leaves out thermal and zero-point expansion."]}, "run_times": {"this_property": ["Our DFT code, r²SCAN+rVV10 single point with density of states (68 atoms, 48 k-points, 315-point k-mesh for the density of states): 6.7 min on 16 vCPUs (Intel Xeon)."]}}